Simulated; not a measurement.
{"formula": "Na3USn2S6", "space_group": "C2/m", "property": "Mössbauer parameters", "of": {"nucleus": "119Sn"}, "method": {"name": "r²SCAN", "program": "dft", "known_error": "In our tests its isomer shifts missed 27 measured ones by 0.12 mm/s on average, and its splittings were typically a quarter off, and too large for tin(II)."}, "notes": ["The parameters are for atoms at rest. Velocities are for the γ ray of 23.87 keV. The splitting has the sign of eQVzz, for the excited level's tabulated quadrupole moment Q of −132 mb (Stone, IAEA, INDC(NDS)-0833, 2021).", "The hyperfine field rests on the calculated magnetic order, leaves out its orbital and dipolar parts, and isn't given as a value. At Sb in Pd₂MnSb it was 15% too large (Phys. Rev. C 13, OSTI 7362589).", "The isomer shift is against CaSnO₃ or SnO₂, from the density at the nucleus by a straight line that is fitted to the measured shifts of 27 sites. How well it ranks similar crystals hasn't been tested.", "Spin–orbit coupling is left out, which can move the gradients at and beside U and Sn. In our tests it moved some heavy elements' by next to nothing, and Bi's in Bi₂Se₃ by over half.", "The gradients are those of the magnetic state, whose order, uneven filling of the orbitals or slight distortion can give a site a gradient or an asymmetry that the structure's symmetry forbids.", "The remaining notes are on the crystal's structure and ground state.", "A partly filled 5f shell has several states in r²SCAN, and a calculation can end in one that is up to 0.1 eV per atom above the lowest, with another gap and another ranking of the magnetic orders.", "The ground state's moments on uranium are the spins alone, without the orbital moments that spin–orbit coupling brings. The real moments on uranium, and their order, may be quite different, or they may vanish.", "r²SCAN puts the filled 5f levels of uranium too high and the empty ones too low, so the real gap may be much wider than r²SCAN's.", "With spin–orbit coupling a gap in r²SCAN is usually too narrow, so it needn't be nearer the real one than the gap without.", "r²SCAN can choose the wrong magnetic order, or give one to a crystal that really has none."], "structure": {"cell": {"a": 7.119, "b": 12.343, "c": 6.885, "beta": 110.37}, "sites": [["Na", "2a", 0, 0, 0], ["Na", "4g", 0, 0.3279, 0], ["U", "2d", 0, 0.5, 0.5], ["Sn", "4h", 0, 0.1654, 0.5], ["S", "4i", 0.2672, 0, 0.7255], ["S", "8j", 0.2314, 0.3457, 0.73]], "relaxed_in": "r²SCAN", "starting_structure": "a calculated one from the Alexandria database"}, "values": {"sites": {"Sn": {"isomer_shift_mm_per_s": 3.93, "quadrupole_splitting_mm_per_s": -0.03, "Vzz_1e21_V_per_m2": 0.3, "asymmetry": 0.62, "Vzz_axis": "towards a neighbouring S", "contact_hyperfine_field_T": null}}}, "ground_state": {"method": "r²SCAN", "program": "dft", "energy_above_hull_meV_per_atom": 26, "magnetic_order": "antiferromagnetic"}, "notes_on_the_results": {"notes": ["At Sn the calculation gives a contact hyperfine field of size 7.4 T.", "By Löwdin's projections, Sn's valence shell holds 1.89 s and 1.59 p electrons, of which the p orbital along the axis of Vzz holds 0.53 electrons, and the two across it 0.53 each on average. These counts move charge from anions to cations, so they compare only between sites with like neighbours, and to about 0.03 electron. In our tests an imbalance of under 0.2 electron followed the gradient poorly. In a few test crystals an s electron was worth about +3.6 mm/s of shift, and a p electron −0.4."]}, "run_times": {"this_property": ["r²SCAN single point with electric field gradients (24 atoms, 80 k-points, spin-polarised): 37 s on 16 vCPUs (AMD EPYC).", "r²SCAN single point (24 atoms, 80 k-points, spin-polarised): 38 s on 16 vCPUs (AMD EPYC).", "Together these used 20 vCPU-minutes."]}}